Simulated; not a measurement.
{"compound": "Er(phen)(acac)3", "formula": "C27H29ErN2O6", "g_per_mol": 644.8, "ligands_with_charges_guessed_from_their_bond_lengths": {"phen": "c1cnc2c(c1)ccc1cccnc12, bound by 2 N", "acac": "CC(=O)C=C(C)[O-], bound by 2 O"}, "crystal": "The start is a measured structure (at 295 K, Neelgund et al., 2007, doi:10.1107/S0108270107000248; COD 2015783). As it's used here, it's in P2_1/c and is made of molecules, with 4 C27H29ErN2O6 in a primitive cell.", "method": "Plane-wave PAW DFT in VASP 6.6.1, at 520 eV, without spin–orbit coupling. rev-vdW-DF2 relaxed the crystal, with its cell and in its starting symmetry unless a mode at Γ proved clearly unstable, and the free molecule. r²SCAN-D4, r²SCAN+rVV10 and, in all but the dearest crystals, PBE0-D4 are single points on those structures. The compound is taken to stay this crystal and to evaporate whole: melting, other crystal forms, the loss of a ligand and decomposition weren't calculated, so a value doesn't show that it can be sublimed. Each molecule is in a cube that keeps it over 9 Å from its images, with a dipole correction. The crystal's k-mesh is 2×2×1 for its energies, in a primitive cell of 9.3×14.1×20.7 Å, and repeats over at least 10.5 Å for its relaxation. PBE0's exact exchange is cut off at 7 Å in both phases. No larger or smaller molecule was tried in the vapour. Its vibrations weren't calculated, so it has no vapour pressure, and the crystal's stability is untested.", "known_errors": ["In a check against measurements, rev-vdW-DF2 met our marks for enthalpies and temperatures, but missed our mark for changes between like compounds. They're mostly halides, carbonyls, cyclopentadienyls and β-diketonates, with no amide or alkoxide. Some vibrations, single points and gases' shapes were redone after its first scores.", "On 69 measured crystals the enthalpy's mean error was 13% in rev-vdW-DF2, 13% in r²SCAN-D4, 19% in r²SCAN+rVV10 and 11% in PBE0-D4, with biases of +8%, +3%, +17% and +3%. Part of that is the measurements', as two of one compound differ by 13% on average, in the 39 that have several. In rev-vdW-DF2 the change between 92 like pairs was off by 14 kJ/mol (81% of its mean size), with the right sign in 40 of the 53 changes of 10 kJ/mol or more.", "On 29, the kelvins at which a measured pressure is reached were off by 8%, 12%, 8% and 12%, in that order of methods, and the pressures by a mean 1.0, 1.6, 1.0 and 1.7 powers of ten. For the 16 metal-organics, hypothetical packings included, log10 of the calculated pressure over the measured one averaged +1.2, +1.9, +0.1 and +2.4, and 9 M(acac)3's entropies of sublimation were 12 to 20% too high, which r²SCAN+rVV10's high enthalpies offset.", "Hypothetical packings were off by 24% in 25 enthalpies and 15% in 6 temperatures, in rev-vdW-DF2. The worst temperature, ZrBr4's, was off by -44%.", "A second DFT program, our DFT code, repeated 44 early crystals' static energies on the same structures. It differed by a mean 1.5% in r²SCAN+rVV10, but was always lower in rev-vdW-DF2: by 4 to 7% for compounds with carbon, and by up to 18% for halides.", "In small crystals, 680 eV (six tested) or finer grids (five) moved the static energies by 0.6% at most. Another 3 Å on the least vacuum and the mesh's least repeat (eleven) moved them by up to 0.3%, or 2% in SbI3. A larger cell for the vibrations moved six crystals' entropies by up to 1.6%, and their lowest optical modes by up to 7%, but in 39 whose first cell had forces of over 0.04 eV/Å it moved the entropy by up to 6%, and in 17 of those a low mode by 10 to 58%. ", "For a random 30 early molecules of over 35 atoms, a longer search of the gas's shapes, from another seed, gained at most 0.6 kJ/mol (0.3% of the static energy). "], "spin": {"net_unpaired_electrons": "0", "about": "No other spin of the crystal's own molecule was calculated. The 4f shell of Er is held in the core, and isn't counted."}, "sublimation": [{"change": "Er(phen)(acac)3, crystal → Er(phen)(acac)3, gas", "static_energy_kJ_per_mol": {"rev-vdW-DF2": 192.6, "r²SCAN-D4": 182.9, "r²SCAN+rVV10": 202.7, "PBE0-D4": 181.1, "range": "21.6 kJ/mol, 11% of their mean size"}, "enthalpy_at_298_K_kJ_per_mol_guessed_as_2RT_less": {"rev-vdW-DF2": 187.6, "r²SCAN-D4": 178.0, "r²SCAN+rVV10": 197.7, "PBE0-D4": 176.1, "range": "21.6 kJ/mol, 12% of their mean size"}}], "parts_of_the_first_static_energy_kJ_per_mol": {"parting_the_rigid_molecules_in_rev-vdW-DF2": 206.3, "their_relaxing_in_the_gas_in_rev-vdW-DF2": -13.7, "the_D4_term_of_r²SCAN-D4": 103.5, "the_D4_term_of_PBE0-D4": 171.9}, "in_rev-vdW-DF2": {"mean_bonds_Å": {"measured": {"Er–O": 2.305, "Er–N": 2.546}, "relaxed_crystal": {"Er–O": 2.303, "Er–N": 2.512}, "gas": {"Er–O": 2.288, "Er–N": 2.557}}, "crystal": {"density_g_per_cm3": 1.581, "short_contacts_between_molecules_Å": {"O···H": 2.22, "C···H": 2.56, "H···H": 2.24, "Er···C": 4.06}, "space_group": "P2_1/c", "hall_symbol": "-P 2ybc", "cell_Å_and_degrees": [9.339, 20.745, 15.927, 90.0, 118.591, 90.0], "fractional_sites": "Er 0.2204 0.6522 0.1505; O 0.1634 0.5440 0.1497; O 0.2499 0.6090 0.0285; O 0.2394 0.6362 0.2979; O 0.4774 0.6078 0.2435; O 0.1472 0.7486 0.1939; O 0.3913 0.7296 0.1443; N 0.9264 0.6454 0.1037; N 0.0331 0.7101 0.9956; C 0.5448 0.7296 0.9324; C 0.5976 0.7610 0.8771; C 0.6027 0.6553 0.0679; C 0.8192 0.7829 0.8360; C 0.7127 0.6157 0.1394; C 0.9794 0.7734 0.8564; C 0.2653 0.4957 0.0532; C 0.4672 0.5665 0.3803; C 0.2894 0.8313 0.1610; C 0.6534 0.6898 0.0106; C 0.7628 0.7548 0.8956; C 0.8736 0.6119 0.1548; C 0.0824 0.7372 0.9380; C 0.8189 0.6837 0.0321; C 0.8750 0.7174 0.9743; C 0.2054 0.4942 0.1196; C 0.2731 0.5518 0.0064; C 0.3224 0.5970 0.3660; C 0.5374 0.5737 0.3198; C 0.1684 0.8080 0.1824; C 0.3978 0.7914 0.1467; C 0.1814 0.4295 0.1547; C 0.3014 0.5463 0.9208; C 0.2559 0.5823 0.4338; C 0.6965 0.5393 0.3460; C 0.0545 0.8551 0.1931; C 0.5314 0.8221 0.1323; H 0.4174 0.7336 0.9165; H 0.5152 0.7907 0.8169; H 0.4778 0.6597 0.0557; H 0.7335 0.8106 0.7738; H 0.6739 0.5885 0.1835; H 0.0281 0.7931 0.8115; H 0.2918 0.4497 0.0303; H 0.5307 0.5363 0.4435; H 0.3031 0.8834 0.1584; H 0.9642 0.5809 0.2103; H 0.2101 0.7291 0.9574; H 0.1912 0.4350 0.2260; H 0.2703 0.3936 0.1574; H 0.0582 0.4111 0.1053; H 0.3534 0.5912 0.9104; H 0.1824 0.5384 0.8564; H 0.3803 0.5055 0.9265; H 0.2131 0.6267 0.4526; H 0.3459 0.5583 0.4993; H 0.1490 0.5503 0.3969; H 0.6792 0.5069 0.2868; H 0.7409 0.5110 0.4121; H 0.7906 0.5749 0.3550; H 0.0587 0.8479 0.2629; H 0.9284 0.8444 0.1376; H 0.0829 0.9056 0.1864; H 0.6494 0.7997 0.1814; H 0.5395 0.8744 0.1442; H 0.5100 0.8125 0.0590"}, "gas": {"Er(phen)(acac)3": {"search": "The learned potential OrbMol-v2 relaxed 16 shaken starts, with any groups turned, and no other isomer tried. DFT relaxed the shape that it has in the crystal's start, and the potential's lowest. They ended within 0.3 kJ/mol.", "ligand_atoms_at_bonding_distance": "Er has 2 N and 6 O", "dipole_D": 6.18, "structure_Å": "Er 0.480 0.304 -0.266; O -0.800 0.889 -2.094; O -0.346 2.380 0.209; O 1.286 -1.047 -1.912; O 1.988 1.585 -1.364; O 1.029 -1.643 0.856; O 1.890 0.925 1.420; N -1.434 -1.370 -0.466; N -1.062 0.107 1.772; C -3.672 -3.167 1.907; C -3.482 -2.424 3.036; C -3.176 -3.563 -0.512; C -2.391 -0.477 4.167; C -2.497 -3.171 -1.649; C -1.541 0.607 4.072; C -0.968 3.255 -1.915; C 2.414 0.432 -3.398; C 2.228 -0.982 2.800; C -2.999 -2.839 0.686; C -2.604 -1.293 3.034; C -1.630 -2.064 -1.581; C -0.893 0.865 2.850; C -2.108 -1.733 0.652; C -1.908 -0.949 1.845; C -1.063 2.031 -2.604; C -0.656 3.363 -0.545; C 1.862 -0.808 -3.029; C 2.467 1.554 -2.545; C 1.569 -1.918 1.978; C 2.390 0.375 2.457; C -1.514 2.024 -4.048; C -0.693 4.722 0.118; C 1.939 -1.969 -3.995; C 3.136 2.822 -3.023; C 1.479 -3.363 2.421; C 3.206 1.276 3.358; H -4.348 -4.026 1.914; H -4.004 -2.677 3.962; H -3.852 -4.423 -0.527; H -2.905 -0.712 5.103; H -2.616 -3.705 -2.592; H -1.361 1.261 4.927; H -1.225 4.168 -2.454; H 2.881 0.512 -4.380; H 2.684 -1.338 3.724; H -1.064 -1.726 -2.452; H -0.215 1.714 2.728; H -0.716 1.580 -4.665; H -1.751 3.028 -4.427; H -2.400 1.378 -4.148; H 0.308 4.945 0.521; H -1.386 4.690 0.973; H -0.997 5.524 -0.567; H 2.400 -2.831 -3.489; H 2.505 -1.731 -4.905; H 0.917 -2.273 -4.279; H 2.393 3.636 -3.013; H 3.561 2.728 -4.031; H 3.929 3.102 -2.313; H 1.906 -4.008 1.637; H 0.417 -3.641 2.522; H 1.994 -3.552 3.373; H 4.052 1.683 2.783; H 3.586 0.759 4.248; H 2.590 2.136 3.666"}}}, "run_times": ["r²SCAN single point on a molecule, to choose its spin, in VASP (65 atoms): 226 s on 16 vCPUs (Intel Xeon).", "rev-vdW-DF2 relaxation of a crystal and its cell in VASP (260 atoms): 4,499 s on 32 vCPUs (AMD EPYC).", "single points on a crystal, up to r²SCAN+rVV10, in VASP (260 atoms): 4,077 s on 32 vCPUs (AMD EPYC).", "single points on a crystal, up to PBE0, in VASP (260 atoms): 22,264 s on 32 vCPUs (AMD EPYC).", "rev-vdW-DF2 single point on a molecule in its crystal's shape, in VASP (65 atoms): 240 s on 16 vCPUs (AMD EPYC).", "a search of a molecule's shapes, with the learned potential OrbMol-v2 (65 atoms): 106 s on 8 vCPUs (Intel Xeon).", "rev-vdW-DF2 relaxation of a molecule in VASP, 2 runs (65 atoms): 1,263 to 1,997 s each on 16 vCPUs (AMD EPYC, Intel Xeon).", "single points on a molecule, up to r²SCAN+rVV10, in VASP (65 atoms): 1,328 s on 16 vCPUs (AMD EPYC).", "single points on a molecule, up to PBE0, in VASP (65 atoms): 697 s on 16 vCPUs (AMD EPYC)."]}